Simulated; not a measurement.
{"formula": "BaCeInBr6", "space_group": "P-31c", "property": "magnetic ground state among collinear orders", "method": {"name": "r²SCAN+U (U = 1 eV on Ce)", "program": "dft", "known_error": "On oxides and halides of Ce and uranium we have tested it on only two measured magnets, which are too few to give its error."}, "notes": ["The moments are spins alone, and a site's is that within a sphere whose radius is about 0.4 of its atom's shortest bond.", "This is the lowest state found from seven collinear starts.", "The electrons with a U may settle in several states, and this is the lowest that a search found in this cell. The moment on Ce is the spin alone, without the orbital moment, which opposes the spin and is usually larger.", "In our tests on UO₂, CeO₂ and CeF₃, the gap in r²SCAN+U was about 1 to 3 eV too narrow (against the measured gaps in Chen and Kaltsoyannis, J. Phys. Chem. C 126, 11426, 2022; Lukens et al., Chemical Science, 2023; and Itoh et al., Journal of Luminescence, 2009)."], "caution": "Some of these results are doubtful; see the notes after them.", "structure": {"cell": {"a": 8.066, "c": 13.267}, "sites": [["Ba", "2c", "1/3", "2/3", 0.25], ["Ce", "2d", "2/3", "1/3", 0.25], ["In", "2b", 0, 0, 0], ["Br", "12i", 0.0285, 0.3704, 0.6263]], "relaxed_in": "r²SCAN+U (U = 1 eV on Ce)", "starting_structure": "a calculated one from the Alexandria database"}, "values": {"magnetic_order": "ferromagnetic", "kind_of_order_is_decided_in_this_method": false, "net_moment_μB_per_formula_unit": 1.0, "magnetisation_T": 0.031, "site_moments_μB": {"Ce": 1.01}}, "ground_state": {"method": "r²SCAN+U", "program": "dft", "energy_above_hull_meV_per_atom": 63}, "notes_on_the_results": {"notes": ["The magnetic order is undecided, since the lowest states are too close to rank with confidence. One of them has opposed spins and no net moment, and the values are for another. The spins lie 8.1 Å or more apart and hardly couple, so they would be paramagnetic at all but the lowest temperatures."]}}